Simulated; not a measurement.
{"series": "HfO2 with 2 Y on cation sites and 2 Ta on cation sites, in a cell of 32 formula units, as a (001) film", "what_changes": "the strain", "about": "These values are gathered from the members' own records, and the series may have further members that aren't given here. A pair of members is compared in the methods that have both. The methods disagree on it if two put it in opposite orders, each by more than any stated margin, and it's otherwise too close to tell if one is within that margin. Signs are counted likewise. A percentage is null where the mean size is within the margin. Agreement between methods doesn't show that they're right.", "quantities": [{"quantity": "the monoclinic (P2₁/c) phase's energy over that of the polar phase in the film's named orientation, in meV per formula unit"}, {"quantity": "the tetragonal (P4₂/nmc) phase's energy over that of the polar phase in the film's named orientation, in meV per formula unit"}, {"quantity": "the best-oriented polar phase's energy over that of the polar phase in the film's named orientation, in meV per formula unit"}, {"quantity": "the polar phase's gap, in eV", "methods_and_checks": ["DFT, from structures that the learned potential PET-MAD proposed. Each semilocal functional has its own relaxations, and any other method is a single point on those of r²SCAN+rVV10. A film is a bulk cell, strained from its own composition's stress-free polar phase. The gap counts a defect's level. The nearest checks against measurements follow. The HSE06 gap, against a film of Hf0.5Zr0.5O2: 6% too high on 1 value (mark 10%). This met our marks."], "agreement": {"margin": 0.03, "all methods": {"on_each_pair's_order": {"agree": 0, "disagree": 0, "too_close_to_tell": 3}}, "r²SCAN against r²SCAN+rVV10": {"on_each_pair's_order": {"agree": 0, "disagree": 0, "too_close_to_tell": 3}, "mean_difference": 0.02, "mean_absolute_difference_as_percent_of_the_mean_size": 0.5}, "PBEsol against r²SCAN+rVV10": {"on_each_pair's_order": {"agree": 0, "disagree": 0, "too_close_to_tell": 3}, "mean_difference": -0.503, "mean_absolute_difference_as_percent_of_the_mean_size": 11.9}, "LDA against r²SCAN+rVV10": {"on_each_pair's_order": {"agree": 0, "disagree": 0, "too_close_to_tell": 3}, "mean_difference": -0.517, "mean_absolute_difference_as_percent_of_the_mean_size": 12.2}, "HSE06 against r²SCAN+rVV10": {"on_each_pair's_order": {"agree": 0, "disagree": 0, "too_close_to_tell": 3}, "mean_difference": 1.15, "mean_absolute_difference_as_percent_of_the_mean_size": 27.2}}}, {"quantity": "the barrier to uniform reversal by the tetragonal structure, in meV per formula unit"}, {"quantity": "the barrier to uniform reversal across the cation planes, in meV per formula unit"}, {"quantity": "the barrier on the lowest free path found, in meV per formula unit"}, {"quantity": "the polarisation that reverses by the tetragonal structure, in μC/cm²", "methods_and_checks": ["DFT, from structures that the learned potential PET-MAD proposed. Each semilocal functional has its own relaxations, and any other method is a single point on those of r²SCAN+rVV10. A film is a bulk cell, strained from its own composition's stress-free polar phase. The nearest checks against measurements follow, for r²SCAN+rVV10. The polarisation by the tetragonal route, against spontaneous ones inferred from Y-doped HfO2 films: 12% off on 3 values (mark 20%). This met our marks. That polarisation, against √3 times the remanent one of (111) HfO2 films with Ce, Y or Zr: 2.1 times as large on 5 values (mark 20%); the changes are 46% off; 2 of 2 go the right way. This missed our marks. A remanent value counts only the part of a film that is polar and switches."], "agreement": {"margin": 0.3, "all methods": {"on_each_pair's_order": {"agree": 3, "disagree": 0}}, "r²SCAN against r²SCAN+rVV10": {"on_each_pair's_order": {"agree": 3, "disagree": 0}, "mean_difference": -2.3, "mean_absolute_difference_as_percent_of_the_mean_size": 4.4}, "PBEsol against r²SCAN+rVV10": {"on_each_pair's_order": {"agree": 3, "disagree": 0}, "mean_difference": 0.367, "mean_absolute_difference_as_percent_of_the_mean_size": 0.7}, "LDA against r²SCAN+rVV10": {"on_each_pair's_order": {"agree": 3, "disagree": 0}, "mean_difference": 3.07, "mean_absolute_difference_as_percent_of_the_mean_size": 5.8}}}, {"quantity": "the polarisation that reverses across the cation planes, in μC/cm²", "methods_and_checks": ["DFT, from structures that the learned potential PET-MAD proposed. Each semilocal functional has its own relaxations, and any other method is a single point on those of r²SCAN+rVV10. A film is a bulk cell, strained from its own composition's stress-free polar phase. The nearest checks against measurements follow, for r²SCAN+rVV10. The polarisation by the tetragonal route, against spontaneous ones inferred from Y-doped HfO2 films: 12% off on 3 values (mark 20%). This met our marks. That polarisation, against √3 times the remanent one of (111) HfO2 films with Ce, Y or Zr: 2.1 times as large on 5 values (mark 20%); the changes are 46% off; 2 of 2 go the right way. This missed our marks. A remanent value counts only the part of a film that is polar and switches."], "agreement": {"margin": 0.3, "all methods": {"on_each_pair's_order": {"agree": 2, "disagree": 0, "too_close_to_tell": 1}}, "r²SCAN against r²SCAN+rVV10": {"on_each_pair's_order": {"agree": 3, "disagree": 0}, "mean_difference": 1.67, "mean_absolute_difference_as_percent_of_the_mean_size": 2.4}, "PBEsol against r²SCAN+rVV10": {"on_each_pair's_order": {"agree": 3, "disagree": 0}, "mean_difference": -0.233, "mean_absolute_difference_as_percent_of_the_mean_size": 0.3}, "LDA against r²SCAN+rVV10": {"on_each_pair's_order": {"agree": 2, "disagree": 0, "too_close_to_tell": 1}, "mean_difference": -0.833, "mean_absolute_difference_as_percent_of_the_mean_size": 1.7}}}]}